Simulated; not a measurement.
{"formula": "TmSb", "space_group": "Pm-3m", "property": "Bader charges", "method": {"name": "r²SCAN+rVV10, with Bader's analysis of the density", "program": "our DFT code", "known_error": "In our tests on ten compounds of lanthanides with 4f in the core, our DFT code's charge on the lanthanide was 0.03 to 0.08 e higher than VASP's, and no other element's differed by more."}, "notes": ["A Bader charge is not an oxidation state: in a salt it's usually smaller, and in an alloy it also counts how the atoms share the space.", "Our own script averages the atoms' charges, and gives any maximum of the density on a bond between two like atoms of a non-metal or metalloid to those atoms.", "Electrons between the atoms, as in an electride, count as an atom's unless the density has a maximum there.", "The values leave out spin–orbit coupling.", "The remaining notes are on the crystal's structure and ground state.", "Tm is calculated as trivalent, with its 4f electrons held in the core, so their moment and levels are left out. Its PAW file is pslibrary's, regenerated with an added f projector that was set by agreement with VASP.", "The ground state's values with spin–orbit coupling are our DFT code's without it, plus the changes that VASP finds in r²SCAN, since our DFT code can't add it with our PAW files that hold 4f electrons in the core."], "structure": {"cell": {"a": 3.726}, "sites": [["Tm", "1a", 0, 0, 0], ["Sb", "1b", 0.5, 0.5, 0.5]], "relaxed_in": "r²SCAN+rVV10", "starting_structure": "a calculated one from the Open Quantum Materials Database"}, "values": {"mean_charges_e": {"Tm": 1.52, "Sb": -1.52}, "mean_basin_volumes_Å3": {"Tm": 17.4, "Sb": 34.3}}, "ground_state": {"method": "r²SCAN+rVV10", "program": "our DFT code", "energy_above_hull_meV_per_atom": 444, "magnetic_order_without_4f_moments": "none"}, "notes_on_the_results": {"notes": ["The remaining notes are on the crystal's structure and ground state.", "The crystal lies 444 meV per atom above another structure of this formula, a measured one (COD 9008752) in space group Fm-3m."]}, "run_times": {"this_property": ["Our DFT code, r²SCAN+rVV10 single point with Bader charges (2 atoms, 4,394 k-points): 14 s on 4 vCPUs (Intel Xeon)."]}}